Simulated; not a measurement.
{"formula": "InPuSnCl6", "space_group": "P4_2nm", "property": "relaxed structure and formation energy", "method": {"name": "r²SCAN+U (U = 1 eV on Pu)", "program": "dft", "known_error": "On 18 oxides and halides of Np and Pu in our tests, each left out of the fit of its elements' energies, it missed measured formation enthalpies by 0.04 eV per atom on average, but, partly against estimated enthalpies, it put some halides 0.05 to 0.27 too low."}, "notes": ["A learned potential took the relaxation's first steps, and DFT finished it. No distortion of lower symmetry was looked for, except any that an order of spins or orbitals brings, so the crystal may be unstable against one.", "The values with spin–orbit coupling rest on a further run, with no atom moved and the spins started along c. All the others leave it out.", "The hull is built from a list of measured and predicted phases of these elements, in the same method. Most of those were relaxed by a learned potential and then loosely by DFT, which in a few left the potential's cell as it was.", "The energies of the metals with a U, and of O₂, F₂ and Cl₂, each have a shift that is fitted to measured formation enthalpies.", "The density takes Pu's mass number as 244.", "A label such as Cl1 counts that element's sites, in the structure's order.", "Our list of phases has no other structure of this formula, so none was compared.", "The moments on plutonium are the spins alone, without the orbital moment, which opposes the spin and is usually as large or larger. The real moments on plutonium, and their order, may be quite different, or they may vanish. With five 5f electrons plutonium's real moment is about 1 μB at most, and with six it is zero, so a larger spin here doesn't mean a larger real moment.", "Plutonium has no stable isotope, so this crystal is radioactive.", "The formation energy isn't corrected for spin–orbit coupling.", "In our tests on NpO₂ and PuO₂, the gap in r²SCAN+U was 0.9 to 1.4 eV too narrow (against the measured gaps in McCleskey et al., J. Appl. Phys. 113, 013515, 2013).", "r²SCAN+U can choose the wrong magnetic order, or give one to a crystal that really has none."], "caution": "Some of these results are doubtful; see the notes after them.", "structure": {"cell": {"a": 6.809, "c": 13.117}, "sites": [["In", "2a", 0, 0, 0], ["Pu", "2a", 0, 0, 0.3339], ["Sn", "2a", 0, 0, 0.6684], ["Cl", "4c", 0.1794, 0.1794, 0.496], ["Cl", "4c", 0.2032, 0.2032, 0.1873], ["Cl", "4c", 0.2151, 0.2151, 0.8185]], "relaxed_in": "r²SCAN+U (U = 1 eV on Pu)", "before_relaxation": {"source": "a calculated one from the Alexandria database", "space_group": "P4_2nm", "cell": {"a": 6.848, "c": 13.154}, "sites": [["In", "2a", 0, 0, 0], ["Pu", "2a", 0, 0, 0.3332], ["Sn", "2a", 0, 0, 0.6676], ["Cl", "4c", 0.1762, 0.1762, 0.4983], ["Cl", "4c", 0.2021, 0.2021, 0.1872], ["Cl", "4c", 0.2201, 0.2201, 0.821]]}}, "values": {"formation_energy_eV_per_atom": -1.626, "energy_above_hull_meV_per_atom": 82, "band_gap_eV": 1.6, "gap_is_direct": false, "least_direct_gap_eV": 1.64, "density_g_per_cm3": 3.77, "volume_Å3_per_atom": 33.79, "magnetic_order": "ferromagnetic", "kind_of_order_is_decided_in_this_method": false, "net_moment_μB_per_formula_unit": 5.0, "band_gap_with_spin_orbit_eV": 1.63, "dimensions_of_bonding": 3, "is_polar": true, "nearest_neighbours_Å": {"Pu–Cl": 2.74, "Sn–Cl": 2.85, "In–Cl": 3.09}, "neighbours": {"In": "6 Cl (2 at 3.09, 2 at 3.14 and 2 at 3.16 Å) [InCl₆ octahedron, angles 77 to 100°]", "Pu": "6 Cl (4 at 2.74 and 2 at 2.75 Å) [PuCl₆ octahedron, angles 78 to 95°]", "Sn": "6 Cl (2 at 2.85, 2 at 2.86 and 2 at 2.87 Å) [SnCl₆ octahedron, angles 75 to 96°]", "Cl1": "1 Pu at 2.74 Å, 1 Sn at 2.85 Å and 1 In at 3.09 Å", "Cl2": "1 Pu at 2.74 Å, 1 Sn at 2.87 Å and 1 In at 3.14 Å", "Cl3": "1 Pu at 2.75 Å, 1 Sn at 2.86 Å and 1 In at 3.16 Å"}, "lowest_mixture_of_other_formulas": [{"formula": "InCl3", "space_group": "C2/m", "share_of_atoms": 0.444, "formation_energy_eV_per_atom": -1.381, "structure_is_by_analogy": true}, {"formula": "PuCl3", "space_group": "P6_3/m", "share_of_atoms": 0.444, "formation_energy_eV_per_atom": -2.461, "structure_is_from": "the Materials Project"}, {"formula": "Sn", "share_of_atoms": 0.111}], "energy_above_that_mixture_meV_per_atom": 82}, "notes_on_the_results": {"notes": ["The lowest orders that were compared lie within 1 meV per magnetic atom of each other, so in this method the crystal would order only below about 10 K, if at all, unless other pairs of spins couple more strongly.", "Through its 6 Cl, In shares edges with 1 Pu and 1 Sn, and corners with 4 Pu and 4 Sn. Through its 6 Cl, Pu shares edges with 1 In and 1 Sn, and corners with 4 In and 4 Sn. Through its 6 Cl, Sn shares edges with 1 In and 1 Pu, and corners with 4 In and 4 Pu.", "The formation energy is relative to tetragonal In, Pu's fitted energy, grey Sn and Cl₂'s fitted energy.", "The magnetic order is undecided, since the lowest states are too close to rank with confidence.", "The gap depends on the order: in r²SCAN+U and on the same k-points, another state, with opposed spins and no net moment, has a gap that is 0.10 eV wider.", "Occupations of the f shells' natural orbitals, out of 1 for each spin, with U = 1 eV on Pu: Pu, majority 1.00, 0.99 × 4, 0.07, 0.06 and minority 0.04 × 2, 0.03, 0.02, 0.01 × 2, 0.00. These 5f orbitals are found without spin–orbit coupling, which would mix them, so the real states are combinations of them.", "The electrons with a U may settle in several states, and this is the lowest that a search found in this cell.", "The band gap is indirect, from Γ to A. Both edges of the gap belong to the majority spin. The least direct gap within one spin lies at Γ."]}, "run_times": {"relaxation_and_ground_state": ["The learned potential PET-OMat, first guess at the structure, which DFT may not use (18 atoms): 7 s on 4 vCPUs (AMD EPYC).", "r²SCAN+U single point, 10 runs (spin-polarised): from 45 s (18 atoms, 8 k-points, light settings) to 2.5 min (18 atoms, 16 k-points) on 4 vCPUs (Intel Xeon), summing to 14 min.", "r²SCAN+U single point, 3 runs (36 atoms, spin-polarised, light settings): from 47 s (9 k-points) to 63 s (8 k-points) on 16 vCPUs (Intel Xeon), summing to 2.8 min.", "r²SCAN+U search for the lowest filling of the orbitals, 2 runs (18 atoms, 8 k-points, spin-polarised, light settings): 55 s to 4.7 min each on 4 vCPUs (Intel Xeon).", "r²SCAN+U relaxation, 4 runs (spin-polarised): from 2.4 min (18 atoms, 64 k-points, 2 steps) to 6.0 min (18 atoms, 16 k-points, 12 steps) on 16 vCPUs (Intel Xeon), summing to 17 min.", "r²SCAN+U single point with band energies, 3 runs (18 atoms, spin-polarised): from 74 s (18 k-points, bands at 14 k-points) to 1.8 min (64 k-points, bands at 19 k-points) on 16 vCPUs (Intel Xeon), summing to 4.5 min.", "r²SCAN+U+SOC single point with band energies (18 atoms, 18 k-points, bands at 14 k-points): 2.9 min on 16 vCPUs (Intel Xeon).", "Together these used 8.5 vCPU-hours."]}}